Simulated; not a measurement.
{"formula": "SrMg2NiF8", "space_group": "Cmmm", "property": "surface energy and band edges", "of": {"face": "(1 1 0)", "termination": "half a plane of Mg, with F at 0.82 Å beneath it as cut"}, "method": {"name": "r²SCAN+U (U = 2.4 eV on Ni) on a slab, with HSE06 for the band edges that are marked so", "program": "dft", "known_error": "Magnets with a gap are untested, and on ten faces of other crystals ionisation energies were on average 0.8 eV too low in r²SCAN and 0.4 eV off in HSE06, and up to 1.7 and 1.1 too low. No slab in those tests had a U."}, "notes": ["The slab was started in the crystal's magnetic order, and no other was tried at the face.", "The band edges are the crystal's own, and leave out the face's states in the gap.", "The moments are sizes, for each element's outermost atoms, however deep those lie. Each is within a sphere whose radius is about 0.4 of its atom's shortest bond, so a change in that bond at the face changes the value by that alone.", "The cut leaves half of one plane on each side, and a face that ends in a whole plane can have very different values.", "The cut breaks 19.0 Mg–F (1.95 to 2.08 Å) bonds per nm², for the two new faces together.", "With a U, the d or f electrons at a face may have several states, and no other was sought.", "The slab is bare and stoichiometric. A learned potential (PET-OMat) chose its cut and starting positions, from which r²SCAN+U relaxed it, with its middle held. A reconstruction may have been missed.", "The remaining notes are on the crystal's structure and ground state.", "In our tests on five chlorides and bromides, the gap in r²SCAN with a U was up to 1.5 eV too narrow. We have tested no fluoride, whose gap may be several eV too narrow.", "r²SCAN+U can choose the wrong magnetic order, or give one to a crystal that really has none."], "caution": "Some of these results are doubtful; see the notes after them.", "structure": {"cell": {"a": 6.789, "b": 7, "c": 6.477}, "sites": [["Sr", "2a", 0, 0, 0], ["Mg", "4l", 0, 0.5, 0.2648], ["Ni", "2d", 0, 0, 0.5], ["F", "4i", 0, 0.3327, 0], ["F", "4j", 0, 0.3014, 0.5], ["F", "8o", 0.2129, 0, 0.2864]], "relaxed_in": "r²SCAN+U (U = 2.4 eV on Ni)", "starting_structure": "a calculated one from the Alexandria database", "slab": {"atoms": 120, "thickness_A": 24.4, "surface_cell": {"a": 8.11, "b": 8.11, "gamma": 106.1}}}, "values": {"surface_energy_J_per_m2": 0.56, "ionisation_energy_eV": 7.8, "electron_affinity_eV": 2.44, "ionisation_energy_hse06_eV": 8.42, "electron_affinity_hse06_eV": 1.92, "gap_at_face_eV": 5.22, "empty_surface_states_below_conduction_bottom_eV": 0.14, "tensile_surface_stress_averaged_over_directions_N_per_m": -0.1, "outer_atoms_move_out_from_slab_middle_A": {"Mg": -1.39}, "moment_within_spheres_of_topmost_atoms_μB": {"Ni": 1.73}, "their_moment_within_spheres_in_the_crystal_μB": {"Ni": 1.76}}, "ground_state": {"method": "r²SCAN+U", "program": "dft", "energy_above_hull_meV_per_atom": 94, "magnetic_order": "antiferromagnetic", "kind_of_order_is_decided_in_this_method": false}, "notes_on_the_results": {"notes": ["Relaxing forms new Mg–F bonds of 2.05 Å in place of severed ones.", "It moves Mg atoms by up to 1.7 Å, so the values are of a face that has rearranged, and may no longer end as it was cut.", "The remaining notes are on the crystal's structure and ground state.", "The magnetic order is undecided, since the lowest states are too close to rank with confidence.", "The gap depends on the order: in r²SCAN+U and on the same k-points, another state, with a net moment of 2.0 μB per formula unit, has a gap that is 0.14 eV narrower."]}, "run_times": {"this_property": ["The learned potential PET-OMat, first guess at the structure, which DFT may not use (24 atoms): 10 s on 4 vCPUs (Intel Xeon).", "The learned potential PET-OMat, screening and relaxations of candidate slabs, 4 runs: from 2.0 min (at most 96 atoms, 1 face) to 8.1 min (at most 200 atoms, 5 faces) on 16 vCPUs (AMD EPYC), summing to 20 min.", "r²SCAN+U relaxation in a fixed cell, 7 runs (spin-polarised, cell with vacuum): from 35 s (72 atoms, 4 k-points, 6 steps) to 3.0 min (120 atoms, 4 k-points, 5 steps) on 16 vCPUs, summing to 12 min.", "r²SCAN+U single point, 14 runs (spin-polarised): from 9 s (24 atoms, 63 k-points) to 3.6 min (48 atoms, 15 k-points, cell with vacuum) on 16 vCPUs, summing to 14 min.", "r²SCAN+U single point with band energies, 3 runs (spin-polarised, cell with vacuum): from 65 s (120 atoms, 9 k-points, bands at 10 k-points) to 5.1 min (72 atoms, 15 k-points, bands at 29 k-points) on 16 vCPUs, summing to 10 min.", "r²SCAN+U single point with band energies, 2 runs (24 atoms, bands at 1 k-point, spin-polarised): 15 s (30 k-points) and 36 s (16 k-points) on 4 vCPUs.", "HSE06 single point, 3 runs (spin-polarised): from 33 s (24 atoms, 16 k-points) to 2.8 min (72 atoms, 4 k-points, cell with vacuum) on 16 vCPUs (AMD EPYC), summing to 5.6 min.", "Together these used 16 vCPU-hours.", "These runs were for 4 cuts of its faces together."]}}